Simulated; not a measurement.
{"formula": "Al2CS", "space_group": "I-42d", "property": "point defect", "of": {"defect": "S vacancy"}, "method": {"name": "HSE06 supercell at one k-point, with the atoms held where r²SCAN left them after a search in PBEsol, and corrected for its size", "program": "VASP 6.6.1, with our DFT code for the band gap and the permittivities, and pydefect 0.10.1 for the correction", "known_error": "Seven anion vacancies' levels were 0.5 eV from measured ones on average."}, "notes": ["Charges from +2 to 0 were calculated, in a supercell of 64 atoms whose images lie 10.0 Å apart. There, at one mean-value k-point, away from Γ, VASP relaxed seven defect structures with PBEsol, and then, with r²SCAN, the best at each charge that the defect held. A relaxation stops, often at its first step in the second functional, once it is predicted to gain under 4 meV more in the first or 8 meV in the second, and that gain is counted. One that runs out of steps may have up to 50 meV left. The size correction (after Kumagai and Oba) uses a static permittivity of 8.9 to 10.4 by axis.", "The remaining notes are on the crystal's structure and ground state.", "The gap in r²SCAN is typically 20 to 30% too narrow, by our tests."], "caution": "Some of these results are doubtful; see the notes after them.", "structure": {"cell": {"a": 5.015, "c": 9.68}, "sites": [["Al", "8d", 0.1762, 0.25, 0.125], ["C", "4a", 0, 0, 0], ["S", "4b", 0, 0, 0.5]], "relaxed_in": "r²SCAN", "starting_structure": "a calculated one from the Open Quantum Materials Database"}, "values": {"host_band_gap_eV": 2.52, "stable_charges": [2, 1, 0], "further_charges_may_be_stable": true, "transition_levels": [{"charges": "+2/+1", "above_valence_band_eV": 1.4, "below_conduction_band_eV": 1.12}, {"charges": "+1/0", "above_valence_band_eV": 1.58, "below_conduction_band_eV": 0.94}]}, "ground_state": {"method": "r²SCAN", "program": "our DFT code", "energy_above_hull_meV_per_atom": 0, "magnetic_order": "none"}, "notes_on_the_results": {"notes": ["VASP then ran HSE06 on three of the defect's structures and on the perfect cell, with the atoms held. Those are the states that were stable in r²SCAN or might become so, and the hybrid hasn't tested any other charge. The valence-band top is the perfect cell's highest level, moved by r²SCAN's step from its k-point to the true top, and the gap of 2.5 eV is HSE06's by our DFT code.", "As the Fermi level rises through the gap, the defect's charge goes from +2 to +1, then 0. (+2/+1) lies 1.40 eV above the valence-band top and 1.12 eV below the conduction-band bottom. (+1/0) lies 1.58 eV above the valence-band top and 0.94 eV below the conduction-band bottom. No negative state was found to be stable in the gap.", "Counting from the valence-band top, the study from r²SCAN's energies, in the same gap, has (+2/+1) at 1.41 eV; (+1/0) at 1.66 eV.", "At a charge of +2, its 4 nearest Al (at first 2.38 Å away) move about 0.3 Å outwards. At a charge of +1, with one unpaired electron and 59% of the atoms' spin on four Al and four C, its 4 nearest Al (at first 2.38 Å away) move about 0.1 Å outwards. At a charge of 0, its 4 nearest Al (at first 2.38 Å away) move about 0.1 Å inwards.", "No run was made at a negative charge, since the search stops where PBEsol shows no level of the defect's own for more electrons, so such a state isn't ruled out.", "The charge +1 is stable by only 0.09 eV, which is within this method's error, so it may not be stable at all. HSE06 often makes so wide a gap too narrow, by a few tenths of an eV or, in the widest, by over 2 eV, so levels may lie further from one edge or both than is given, and one just inside the true gap may be missed."]}, "run_times": {"this_property": ["Our DFT code, r²SCAN single point (8 atoms, 75 k-points): 3 s on 4 vCPUs (AMD EPYC 9R45).", "Our DFT code, HSE06 single point with band energies (8 atoms, 75 k-points, bands at 2 k-points): 16 s on 16 vCPUs (Intel Xeon).", "Our DFT code, r²SCAN single point with band energies (8 atoms, 147 k-points, bands at 4 k-points): 3 s on 4 vCPUs (AMD EPYC 9R45).", "Our DFT code, r²SCAN DFPT Γ-point phonons, permittivity and Born charges with their ground state (8 atoms, 128 k-points, further k-points of its own for the field's response): 12 s on 16 vCPUs (Intel Xeon).", "pydefect, finite-size charge corrections, 8 runs: 2 to 4 s each on 4 vCPUs, summing to 21 s.", "Its runs, timed or not, include those on the perfect crystal, and the semilocal search for the defect's structures."]}}